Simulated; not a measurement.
{"formula": "ErAuSn", "space_group": "F-43m", "property": "elastic stiffness", "method": {"name": "r²SCAN, from the stresses under strains of about 1% with the atoms relaxed, at 0 K", "program": "our DFT code", "known_error": "In our tests of r²SCAN on semiconductors and insulators without moments, the bulk modulus was typically 6% from the measured one (167 crystals), and the shear modulus 4%, mostly too high (57)."}, "notes": ["The constants are the independent ones, in Voigt's notation.", "The first three moduli are a polycrystal's, as Hill's means of Reuss's and Voigt's bounds, and they give the sound speeds and the Debye temperature. The hydrostatic bulk modulus is a single crystal's, in the limit of zero pressure. The minimum conductivity is Cahill's estimate of what vibrations alone would carry in the same solid fully disordered, at high temperature, and isn't the crystal's.", "An elastically stable crystal can still have unstable vibrations.", "With 4f held in the core, any softening from those electrons' order or their response to a strain is left out. In our tests on 19 such crystals of trivalent lanthanides, eight of them elements, the bulk modulus was typically 4% from the measured one.", "The values leave out spin–orbit coupling.", "The remaining notes are on the crystal's structure and ground state.", "Er is calculated as trivalent, with its 4f electrons held in the core, so their moment and levels are left out. Its PAW file is pslibrary's, regenerated with an added f projector that was set by agreement with VASP.", "In an intermetallic compound, boride, carbide or silicide of a transition metal, the gap in r²SCAN can be too wide as well as too narrow.", "With spin–orbit coupling a gap in r²SCAN is usually too narrow, so it needn't be nearer the real one than the gap without.", "The ground state's values with spin–orbit coupling are our DFT code's without it, plus the changes that VASP finds in r²SCAN, since our DFT code can't add it with our PAW files that hold 4f electrons in the core."], "values": {"bulk_modulus_GPa": 93.7, "shear_modulus_GPa": 48.9, "young_modulus_GPa": 125, "poisson_ratio": 0.28, "elastically_stable": true, "elastic_constants_GPa": {"C11": 149, "C12": 66.0, "C44": 54.6}, "density_g_per_cm3": 11.0, "hydrostatic_bulk_modulus_GPa": 93.7, "bulk_modulus_bounds_GPa": [93.7, 93.7], "shear_modulus_bounds_GPa": [48.4, 49.4], "universal_anisotropy_index": 0.09, "bulk_over_shear_modulus": 1.92, "young_moduli_along_x_y_z_GPa": [108, 108, 108], "linear_compressibilities_along_x_y_z_per_TPa": [3.56, 3.56, 3.56], "longitudinal_sound_speed_km_per_s": 3.81, "transverse_sound_speed_km_per_s": 2.11, "mean_sound_speed_km_per_s": 2.35, "debye_temperature_K": 242, "minimum_lattice_thermal_conductivity_W_per_m_K": 0.53}, "structure": {"cell": {"a": 6.639}, "sites": [["Er", "4a", 0, 0, 0], ["Au", "4c", 0.25, 0.25, 0.25], ["Sn", "4b", 0.5, 0.5, 0.5]], "relaxed_in": "r²SCAN", "starting_structure": "a measured one from the Crystallography Open Database"}, "ground_state": {"method": "r²SCAN", "program": "our DFT code", "energy_above_hull_meV_per_atom": 0, "magnetic_order_without_4f_moments": "none"}, "run_times": {"this_property": ["Our DFT code, r²SCAN relaxation in a fixed cell for the elastic constants, 2 runs (3 atoms, 16×16×16 k-mesh, 4 steps): 59 s to 1.8 min each on 16 vCPUs (AMD EPYC)."]}}